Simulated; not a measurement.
{"series": "A molecule breaks one of a surface atom's bonds (the proton's relay: none; the surface: Ge(100)-(2×1), with one H on each dimer atom; the site: 1; the bond: to *GeH (a dimer bond); the atom's end groups: I; the atom's bonds to the solid: 3)", "what_changes": "the etchant", "about": "These values are gathered from the members' own records, and the series may have further members that aren't given here. A pair of members is compared in the methods that have both. The methods disagree on it if two put it in opposite orders, each by more than any stated margin, and it's otherwise too close to tell if one is within that margin. Signs are counted likewise. A percentage is null where the mean size is within the margin. Agreement between methods doesn't show that they're right.", "quantities": [{"quantity": "the adsorption energy, in eV", "methods_and_checks": [{"for": ["HI"], "about": "Plane-wave PAW DFT on slabs in VASP 6.6.1, with no zero-point terms. A learned potential proposed the structures, r²SCAN+rVV10 converged them, and any other method is a single point on those. Where 17 saddles from the same search were set against experiments, mostly for small molecules on silicon and metals, r²SCAN+rVV10's energy from the gas was off by 0.38 eV on average (70% of their mean size), and too low in 16. Against seven measured activation energies of eliminations from silanes, halodisilanes and germanes in the gas, r²SCAN+rVV10 with zero-point terms was off by 0.18 eV on average (8%), and missed our mark on the changes between like reactions (0.28 eV off, or about 100% of their mean size). On those molecules ωB97M-V (7%) and CCSD(T) (5%) met our marks. The highest step of one atom's removal didn't predict the measured activation energies of eight whole etches of Si and SiO₂, and missed our mark. Three of those, all by halogens or their atoms, had a stage for which no path to a stable product was found, and the other five were off by 0.8 eV on average (about 80%). These checks, and any counts of repeated searches, are from calculations in our DFT code, another code. The quickest 26 of 28 steps that were searched afresh in both codes had the same sort of outcome, though in one a search found only a part of the path. Their r²SCAN+rVV10 barriers and other energies differed by a mean 0.018 eV (under 2%), and by at most 0.05 eV but for two reaction energies (0.13 and 0.28 eV), whose searches probably found different products. The other 2 weren't compared. RPBE has no dispersion term, so can put a state that dispersion binds, as it does a large adsorbed molecule, far too high. The methods' agreement is therefore also counted without it."}, {"for": ["I₂"], "about": "Plane-wave PAW DFT on slabs in VASP 6.6.1, with no zero-point terms. A learned potential proposed the structures, r²SCAN+rVV10 converged them, and any other method is a single point on those. Where 17 saddles from the same search were set against experiments, mostly for small molecules on silicon and metals, r²SCAN+rVV10's energy from the gas was off by 0.38 eV on average (70% of their mean size), and too low in 16. Against seven measured activation energies of eliminations from silanes, halodisilanes and germanes in the gas, r²SCAN+rVV10 with zero-point terms was off by 0.18 eV on average (8%), and missed our mark on the changes between like reactions (0.28 eV off, or about 100% of their mean size). On those molecules ωB97M-V (7%) and CCSD(T) (5%) met our marks. The highest step of one atom's removal didn't predict the measured activation energies of eight whole etches of Si and SiO₂, and missed our mark. Three of those, all by halogens or their atoms, had a stage for which no path to a stable product was found, and the other five were off by 0.8 eV on average (about 80%). These checks, and any counts of repeated searches, are from calculations in our DFT code, another code. The quickest 26 of 28 steps that were searched afresh in both codes had the same sort of outcome, though in one a search found only a part of the path. Their r²SCAN+rVV10 barriers and other energies differed by a mean 0.018 eV (under 2%), and by at most 0.05 eV but for two reaction energies (0.13 and 0.28 eV), whose searches probably found different products. The other 2 weren't compared. RPBE has no dispersion term, so can put a state that dispersion binds, as it does a large adsorbed molecule, far too high. The methods' agreement is therefore also counted without it. A value “on a cluster” is a hybrid's on the slab, corrected to the named method on a cluster that is cut from it, and so isn't independent of that hybrid's."}], "members": [{"member": "HI", "r²SCAN+rVV10": -0.22, "HSE06-D3(BJ)": -0.32, "rev-vdW-DF2": -0.24, "RPBE": 0.04}, {"member": "I₂", "note": "Its own record lists a doubt.", "r²SCAN+rVV10": -0.5, "HSE06-D3(BJ)": -0.61, "rev-vdW-DF2": -0.56, "RPBE": -0.08, "ωB97M-V on a cluster": -0.42}], "agreement": {"margin": 0.03, "all methods but RPBE and ωB97M-V on a cluster": {"on_each_member's_sign": {"agree": 2, "disagree": 0}, "on_each_pair's_order": {"agree": 1, "disagree": 0}}, "all methods": {"on_each_member's_sign": {"agree": 1, "disagree": 1}, "on_each_pair's_order": {"agree": 1, "disagree": 0}}, "HSE06-D3(BJ) against r²SCAN+rVV10": {"on_each_member's_sign": {"agree": 2, "disagree": 0}, "on_each_pair's_order": {"agree": 1, "disagree": 0}, "mean_difference": -0.105, "mean_absolute_difference_as_percent_of_the_mean_size": 29.2, "mean_absolute_difference_in_changes_between_members_as_percent_of_their_mean_size": 3.6}, "rev-vdW-DF2 against r²SCAN+rVV10": {"on_each_member's_sign": {"agree": 2, "disagree": 0}, "on_each_pair's_order": {"agree": 1, "disagree": 0}, "mean_difference": -0.04, "mean_absolute_difference_as_percent_of_the_mean_size": 11.1, "mean_absolute_difference_in_changes_between_members_as_percent_of_their_mean_size": 14.3}, "RPBE against r²SCAN+rVV10": {"on_each_member's_sign": {"agree": 1, "disagree": 1}, "on_each_pair's_order": {"agree": 1, "disagree": 0}, "mean_difference": 0.34, "mean_absolute_difference_as_percent_of_the_mean_size": 94.4, "mean_absolute_difference_in_changes_between_members_as_percent_of_their_mean_size": 57.1}}}, {"quantity": "the reaction energy, in eV", "methods_and_checks": [{"for": ["HI"], "about": "Plane-wave PAW DFT on slabs in VASP 6.6.1, with no zero-point terms. A learned potential proposed the structures, r²SCAN+rVV10 converged them, and any other method is a single point on those. Where 17 saddles from the same search were set against experiments, mostly for small molecules on silicon and metals, r²SCAN+rVV10's energy from the gas was off by 0.38 eV on average (70% of their mean size), and too low in 16. Against seven measured activation energies of eliminations from silanes, halodisilanes and germanes in the gas, r²SCAN+rVV10 with zero-point terms was off by 0.18 eV on average (8%), and missed our mark on the changes between like reactions (0.28 eV off, or about 100% of their mean size). On those molecules ωB97M-V (7%) and CCSD(T) (5%) met our marks. The highest step of one atom's removal didn't predict the measured activation energies of eight whole etches of Si and SiO₂, and missed our mark. Three of those, all by halogens or their atoms, had a stage for which no path to a stable product was found, and the other five were off by 0.8 eV on average (about 80%). These checks, and any counts of repeated searches, are from calculations in our DFT code, another code. The quickest 26 of 28 steps that were searched afresh in both codes had the same sort of outcome, though in one a search found only a part of the path. Their r²SCAN+rVV10 barriers and other energies differed by a mean 0.018 eV (under 2%), and by at most 0.05 eV but for two reaction energies (0.13 and 0.28 eV), whose searches probably found different products. The other 2 weren't compared. RPBE has no dispersion term, so can put a state that dispersion binds, as it does a large adsorbed molecule, far too high. The methods' agreement is therefore also counted without it."}, {"for": ["I₂"], "about": "Plane-wave PAW DFT on slabs in VASP 6.6.1, with no zero-point terms. A learned potential proposed the structures, r²SCAN+rVV10 converged them, and any other method is a single point on those. Where 17 saddles from the same search were set against experiments, mostly for small molecules on silicon and metals, r²SCAN+rVV10's energy from the gas was off by 0.38 eV on average (70% of their mean size), and too low in 16. Against seven measured activation energies of eliminations from silanes, halodisilanes and germanes in the gas, r²SCAN+rVV10 with zero-point terms was off by 0.18 eV on average (8%), and missed our mark on the changes between like reactions (0.28 eV off, or about 100% of their mean size). On those molecules ωB97M-V (7%) and CCSD(T) (5%) met our marks. The highest step of one atom's removal didn't predict the measured activation energies of eight whole etches of Si and SiO₂, and missed our mark. Three of those, all by halogens or their atoms, had a stage for which no path to a stable product was found, and the other five were off by 0.8 eV on average (about 80%). These checks, and any counts of repeated searches, are from calculations in our DFT code, another code. The quickest 26 of 28 steps that were searched afresh in both codes had the same sort of outcome, though in one a search found only a part of the path. Their r²SCAN+rVV10 barriers and other energies differed by a mean 0.018 eV (under 2%), and by at most 0.05 eV but for two reaction energies (0.13 and 0.28 eV), whose searches probably found different products. The other 2 weren't compared. RPBE has no dispersion term, so can put a state that dispersion binds, as it does a large adsorbed molecule, far too high. The methods' agreement is therefore also counted without it. A value “on a cluster” is a hybrid's on the slab, corrected to the named method on a cluster that is cut from it, and so isn't independent of that hybrid's."}], "members": [{"member": "HI", "r²SCAN+rVV10": -0.21, "HSE06-D3(BJ)": -0.42, "rev-vdW-DF2": -0.26, "RPBE": 0.62}, {"member": "I₂", "note": "Its own record lists a doubt.", "r²SCAN+rVV10": -1.13, "HSE06-D3(BJ)": -1.46, "rev-vdW-DF2": -1.11, "RPBE": 0.08, "ωB97M-V on a cluster": -1.35}], "agreement": {"margin": 0.03, "all methods but RPBE and ωB97M-V on a cluster": {"on_each_member's_sign": {"agree": 2, "disagree": 0}, "on_each_pair's_order": {"agree": 1, "disagree": 0}}, "all methods": {"on_each_member's_sign": {"agree": 0, "disagree": 2}, "on_each_pair's_order": {"agree": 1, "disagree": 0}}, "HSE06-D3(BJ) against r²SCAN+rVV10": {"on_each_member's_sign": {"agree": 2, "disagree": 0}, "on_each_pair's_order": {"agree": 1, "disagree": 0}, "mean_difference": -0.27, "mean_absolute_difference_as_percent_of_the_mean_size": 40.3, "mean_absolute_difference_in_changes_between_members_as_percent_of_their_mean_size": 13.0}, "rev-vdW-DF2 against r²SCAN+rVV10": {"on_each_member's_sign": {"agree": 2, "disagree": 0}, "on_each_pair's_order": {"agree": 1, "disagree": 0}, "mean_difference": -0.015, "mean_absolute_difference_as_percent_of_the_mean_size": 5.2, "mean_absolute_difference_in_changes_between_members_as_percent_of_their_mean_size": 7.6}, "RPBE against r²SCAN+rVV10": {"on_each_member's_sign": {"agree": 0, "disagree": 2}, "on_each_pair's_order": {"agree": 1, "disagree": 0}, "mean_difference": 1.02, "mean_absolute_difference_as_percent_of_the_mean_size": 152.2, "mean_absolute_difference_in_changes_between_members_as_percent_of_their_mean_size": 41.3}}}]}